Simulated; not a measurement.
{"formula": "GaN", "space_group": "P6_3mc", "property": "a dopant's or impurity's charge states, levels and formation energy", "of": {"defect": "interstitial Mg"}, "series": ["Guests between the atoms in GaN (P6_3mc)", "Mg between the atoms in different crystals"], "results": {"r²SCAN": {"method": {"name": "r²SCAN supercell at one k-point, searched from several starting structures in PBEsol, corrected for its size, and set against HSE06's band edges, with the energies of the states that are stable or nearly so from a larger supercell of 140 atoms", "program": "VASP 6.6.1 for the supercells and the alignment of the band edges, and our DFT code for the host's permittivities, gap in HSE06 and competing phases, with our own scripts for the search, the relaxations and the size correction", "known_error": "As it's run here, against 10 measured levels of interstitials (all in Si or Ge), this method was 0.08 eV off on average, or 7% of the gap (18% at worst), where guessing mid-gap is 27% off. Any that it didn't find in the gap (2) count as at its edge. That passed our mark. The tests of the method as it's run here weren't blind: the calculation, and our rules for which values count, were refined after results on those cases had been seen, though nothing was fitted to them. Formation energies were checked only for 8 interstitial 3d metals in Si, and were 0.43 eV (16%) from measured ones on average, and mostly too low.", "formation_energies": "They are VASP's, all lowered by 0.02 eV, which is our DFT code's difference from it on single points at a charge of +2, each with its own elements. That is because VASP's PAW files here are lighter."}, "values": {"host_band_gap_in_HSE06_eV": 3.21, "stable_charges": [2, 1, 0], "further_charges_may_be_stable": true, "transition_levels": [{"charges": "+2/+1", "rests_on": "a hydrogen-like model with r²SCAN's band mass", "above_valence_band_eV": 3.1, "below_conduction_band_eV": 0.11, "kind": "shallow donor"}, {"charges": "+1/0", "rests_on": "a hydrogen-like model with r²SCAN's band mass", "above_valence_band_eV": 3.19, "below_conduction_band_eV": 0.03, "kind": "shallow donor"}], "formation_energy_with_fermi_level_at_valence_band_top_eV": {"+2": -0.24, "+1": 2.87, "0": 6.05}, "formation_energy_with_fermi_level_in_mid_gap_eV": 2.98, "growth_for_these_energies": {"favours_the_defect": "most", "chemical_potentials_from_elements_at_0_K_eV": {"Mg": -0.71}, "in_equilibrium_with": ["solid MgGa₂N₂ (structure from our own calculations)"]}}, "bader_charges": {"method": "Bader's partition of r²SCAN's density in our DFT code, on VASP's structures and spins, in units of e. They are usually much smaller than formal charges.", "by_the_cell's_charge": {"+2": {"guest": 1.69, "nearest_neighbours": [{"element": "Ga", "count": 3, "mean_charge": 1.6, "in_the_perfect_crystal": 1.67}, {"element": "N", "count": 6, "mean_charge": -1.72, "in_the_perfect_crystal": -1.67}]}}}, "second_code": {"method": "Our DFT code repeated the stable states in r²SCAN as single points on VASP's structures and spins, with its own PAW files and its own energies of the elements. It then searched each for a lower electronic state, with the spin free and the atoms held. The structures, the band edges, any change in a larger supercell and any hydrogen-like estimate are taken from the first calculation, so those aren't checked.", "formation_energy_from_the_elements_in_mid_gap": {"VASP_eV": 2.28, "dft_eV": 2.26, "difference_as_percent": -0.7}, "search_by_charge": {"+2": "It found no state more than 0.05 eV lower."}}}, "HSE06": {"method": {"name": "HSE06 supercell at one k-point, with the atoms relaxed from where r²SCAN left them after a search in PBEsol, and corrected for its size, with r²SCAN's changes of energy in a larger supercell of 140 atoms", "program": "Our DFT code, after the semilocal runs in VASP 6.6.1, with our own scripts for the search, the relaxations and the size correction", "known_error": "As it's run here, against 9 measured levels of interstitials (all in Si or Ge), this method was 0.13 eV off on average, or 12% of the gap (28% at worst), where guessing mid-gap is 26% off. Any that it didn't find in the gap (2) count as at its edge. That missed our pass mark, since it lacked over a fifth of the levels. It gave no value for 1 more. The tests of the method as it's run here weren't blind: the calculation, and our rules for which values count, were refined after results on those cases had been seen, though nothing was fitted to them."}, "values": {"host_band_gap_eV": 3.21, "stable_charges": [2, 1, 0], "further_charges_may_be_stable": true, "transition_levels": [{"charges": "+2/+1", "rests_on": "a hydrogen-like model with r²SCAN's band mass", "above_valence_band_eV": 3.1, "below_conduction_band_eV": 0.11, "kind": "shallow donor"}, {"charges": "+1/0", "rests_on": "a hydrogen-like model with r²SCAN's band mass", "above_valence_band_eV": 3.19, "below_conduction_band_eV": 0.03, "kind": "shallow donor"}]}}, "DD-RSH-CAM": {"method": {"name": "DD-RSH-CAM supercell at one k-point, with the atoms relaxed from where r²SCAN left them after a search in PBEsol, and corrected for its size, with r²SCAN's changes of energy in a larger supercell of 140 atoms", "program": "Our DFT code, after the semilocal runs in VASP 6.6.1, with our own scripts for the search, the relaxations and the size correction", "known_error": "As it's run here, against 9 measured levels of interstitials (all in Si or Ge), this method was 0.23 eV off on average, or 20% of the gap (54% at worst), and mostly too high, where guessing mid-gap is 26% off. Any that it didn't find in the gap (2) count as at its edge. That missed our pass mark, since it lacked over a fifth of the levels. It gave no value for 1 more. The tests of the method as it's run here weren't blind: the calculation, and our rules for which values count, were refined after results on those cases had been seen, though nothing was fitted to them."}, "values": {"host_band_gap_eV": 3.63, "stable_charges": [2, 1, 0], "further_charges_may_be_stable": true, "transition_levels": [{"charges": "+2/+1", "rests_on": "a hydrogen-like model with r²SCAN's band mass", "above_valence_band_eV": 3.52, "below_conduction_band_eV": 0.11, "kind": "shallow donor"}, {"charges": "+1/0", "rests_on": "a hydrogen-like model with r²SCAN's band mass", "above_valence_band_eV": 3.61, "below_conduction_band_eV": 0.03, "kind": "shallow donor"}]}}}, "agreement": "The functionals r²SCAN, HSE06 and DD-RSH-CAM agree that this defect can turn positive (a donor level), and that it is stable at a charge of +2, +1 and 0. A level counts here however deep it is, and needn't dope the crystal. Further charges may be stable in each. Of the levels that can be compared, (+2/+1) differs most: r²SCAN, HSE06 and DD-RSH-CAM make it shallow by the same hydrogen-like model, and differ by under 1% of the gap. These results aren't independent: the hybrids start from r²SCAN's structures and spins, or from each other's, and try no other charge, and r²SCAN takes HSE06's band edges.", "formation_energy_from_the_elements_in_mid_gap": {"about": "The guest comes from its element at 0 K, and any atom that it replaces returns to its own, so no compound limits their chemical potentials. The Fermi level is in the middle of HSE06's gap, and each method has its own lowest charge there. The elements have r²SCAN's structures and magnetic orders in each method, but for weak moments and moves worth under 0.05 eV, and any change that r²SCAN found in a larger supercell is added in each. Unless it's noted otherwise, the r²SCAN and rev-vdW-DF2 values are VASP's, shifted by our DFT code's difference from it on single points in r²SCAN. The HSE06 value comes from the same code and supercells as its levels, with no dispersion forces. The rev-vdW-DF2 value comes from single points in VASP on r²SCAN's structures and spins, at each charge within 0.5 eV of the lowest in r²SCAN. HSE06's and rev-vdW-DF2's formation energies haven't been checked against measurements.", "r²SCAN": {"program": "VASP, shifted towards our DFT code", "charge": 2, "energy_eV": 2.26}, "HSE06": {"program": "our DFT code", "charge": 2, "energy_eV": 2.41, "by_charge_with_fermi_level_at_valence_band_top_eV": {"+2": -0.81}}, "rev-vdW-DF2": {"program": "VASP, shifted towards our DFT code", "charge": 2, "energy_eV": 2.36}, "agreement": {"on_the_sign": "they agree", "spread_eV": 0.15, "spread_as_percent_of_the_mean_size": 6}}, "explaining_quantities": {"about": "These are for the first supercell, and the charges that came out stable, except those whose energy is only an estimate. Each functional relaxes from the last one's structure, and stops once it's predicted to gain under 8 meV more (16 in r²SCAN, after its first step), so distances may be a few hundredths of an Å off its own minimum, or still the last one's. One k-point can split bonds that should be equal, by as much as 6% for a soft centre in a narrow gap, and so a splitting of that size doesn't show a real distortion. A guest's move off its site may be false too. Orbitals are Kohn–Sham ones at the supercell's one k-point, which misses the band edges, and count from that functional's own valence-band top with no correction for the cell's charge, so they aren't transition levels. The nearest atoms needn't all be bonded.", "host_band_edges_on_r²SCAN's_structure_with_the_mean_potentials_aligned": {"r²SCAN": {"valence_band_top_eV": 0.0, "conduction_band_bottom_eV": 2.33}, "HSE06": {"valence_band_top_eV": -0.56, "conduction_band_bottom_eV": 2.65}}, "host_static_permittivity_in_r²SCAN_principal_values": [9.6, 9.6, 10.6], "r²SCAN": {"moments_and_shares": "within VASP's atomic spheres", "by_charge": {"+2": {"nearest_atoms_Å": {"N": [2.03, 2.04, 2.04, 2.39, 2.39, 2.39], "Ga": [2.33, 2.33, 2.33]}, "largest_move_of_a_host_atom_Å": 0.25, "the_cell's_moment_μB": 0, "highest_filled_orbital": {"eV": -0.26, "percent_on_the_guest": 0}, "lowest_empty_orbital": {"eV": 3.15, "percent_on_the_guest": 0}}}}, "HSE06": {"moments_and_shares": "Hirshfeld's and Voronoi's, in our DFT code", "by_charge": {"+2": {"nearest_atoms_Å": {"N": [2.03, 2.03, 2.03, 2.39, 2.39, 2.4], "Ga": [2.33, 2.34, 2.34]}, "largest_move_of_a_host_atom_Å": 0.25, "the_cell's_moment_μB": 0, "highest_filled_orbital": {"eV": -0.3, "percent_on_the_guest": 0}, "lowest_empty_orbital": {"eV": 4.06, "percent_on_the_guest": 1}}}}, "DD-RSH-CAM": {"moments_and_shares": "Hirshfeld's and Voronoi's, in our DFT code", "by_charge": {"+2": {"nearest_atoms_Å": {"N": [2.02, 2.02, 2.02, 2.39, 2.39, 2.39], "Ga": [2.33, 2.34, 2.34]}, "largest_move_of_a_host_atom_Å": 0.25, "the_cell's_moment_μB": 0, "highest_filled_orbital": {"eV": -0.32, "percent_on_the_guest": 0}, "lowest_empty_orbital": {"eV": 4.58, "percent_on_the_guest": 1}}}}}, "structure": {"host": {"relaxed_in": "r²SCAN", "relaxed_by": "our DFT code", "cell": {"a": 3.184, "c": 5.184}, "sites": [["Ga", "2b", "1/3", "2/3", 0], ["N", "2b", "1/3", "2/3", 0.3768]], "starting_structure": "a calculated one from the Materials Project"}, "defect_in_r²SCAN": {"supercell_vectors_Å": [[9.552, 0.0, 0.0], [4.776, 8.272, 0.0], [0.0, 0.0, 10.369]], "the_16_nearest_atoms_from_the_guest_by_charge_Å": {"+2": [["N", 1.56, -0.91, 0.93], ["N", 0.0, 1.81, 0.93], ["N", -1.57, -0.91, 0.93], ["Ga", -1.76, -1.02, -1.13], ["Ga", 1.76, -1.02, -1.12], ["Ga", 0.0, 2.04, -1.12], ["N", 0.0, -1.79, -1.58], ["N", 1.55, 0.9, -1.58], ["N", -1.56, 0.9, -1.58], ["Ga", 1.67, 0.97, 1.7], ["Ga", -1.68, 0.97, 1.7], ["Ga", 0.0, -1.94, 1.7], ["Ga", 3.19, 1.84, -0.98], ["Ga", 0.0, -3.68, -0.98], ["Ga", -3.19, 1.84, -0.98], ["N", 3.19, 1.84, 0.97]]}}}, "notes": {"on all the methods": ["Charges from +2 to 0 were calculated, in a supercell of 72 atoms whose images lie 9.6 Å apart. There, at one mean-value k-point, away from Γ, VASP relaxed twelve defect structures with PBEsol, and then, with r²SCAN, the best at each charge that the defect held. A relaxation stops, often at its first step in the second functional, once it is predicted to gain under 4 meV more in the first or 8 meV in the second (16 after its first step), and that gain is counted. One that runs out of steps may have up to 50 meV left. The size correction (after Kumagai and Oba) uses a static permittivity of 9.6 to 10.6 by axis. Of the structures in PBEsol, 4 began from random places, at a charge of +2. Where PBEsol left other forms near the best there, the lowest few were relaxed in r²SCAN too. That stage found no clearly lower state that is counted.", "No run was made at a negative charge, since the search stops where PBEsol shows no level of the defect's own for more electrons, so such a state isn't ruled out.", "Only its likeliest places and some random ones were calculated, so a lower one may have been missed.", "A guest that takes a host atom's site, and leaves that atom between the others, can count as this defect too, but the search often misses such forms. The values aren't compared with those of the two as separate defects, which may cost less.", "Only the nearest neighbours are listed, so longer bonds may be left out.", "Every value leaves out spin–orbit coupling, which in r²SCAN hardly changes the host's gap.", "The host was relaxed with its symmetry kept. On a coarser k-mesh that both codes took, VASP's gap with the supercell's PAW files differs from our DFT code's in HSE06 by −0.009 eV (−0.3%), and in DD-RSH-CAM by −0.003 eV (−0.1%).", "DD-RSH-CAM's share of exact exchange comes from the electronic permittivity in r²SCAN, and wasn't made self-consistent. Fitted to the screening in the random-phase approximation on r²SCAN's bands, its inverse range is 1.44 Å⁻¹.", "The search can still miss a lower structure. In 91 settled defects of a random sample, twelve further random starting structures at each charge that they held lowered the least energy at some Fermi level by over 0.1 eV in 11, in r²SCAN's first supercell. The median of those falls was 0.4 eV (17% of the gap), and the largest 1.9 eV. Counting unstable charges too, 27 of 424 states fell by over 0.1 eV. This record's values include no such further random structures.", "To scale any error here, 0.1 eV is 3.1% of this crystal's gap in HSE06. The tests and other runs of ours that the methods' notes cite mostly used earlier builds of the programs."], "on r²SCAN": ["Aligned by the mean electrostatic potential, HSE06's valence-band top lies 0.56 eV below r²SCAN's, and its conduction-band bottom 0.32 eV above r²SCAN's, whose gap is 2.33 eV with the supercell's settings. Unless it is said below, a deep level stays put while those edges move, so its depth changes by that edge's shift.", "With r²SCAN, VASP also relaxed the states that are stable or nearly so in a larger supercell, of 140 atoms whose images lie 12.2 Å apart, and corrected them likewise. That changed their energies by −0.18 eV at +2. The results include those changes, while the structures are the first cell's. Any other charge takes the change of the nearest one that was repeated. Counting from the valence-band top, the first cell alone gave (+2/+1) shallow, about 0.11 eV from the conduction-band bottom by a hydrogen-like model; (+1/0) shallow, about 0.026 eV from the conduction-band bottom by a hydrogen-like model. A still larger cell might move the formation energy by up to as much again, either way.", "The level (+2/+1) is shallow: no deeper state of its electron was found by a search that began in PBEsol, and a hydrogen-like model with a calculated band mass of 0.19 free-electron masses binds it by roughly 0.11 eV. The level (+1/0) is shallow: no deeper state of its electron was found by a search that began in PBEsol, and a hydrogen-like model with a calculated band mass of 0.19 free-electron masses binds it by roughly 0.026 eV.", "At a charge of +2, it has 6 N at 2.03 to 2.39 Å and 3 Ga at 2.33 Å.", "From its element at 0 K, whatever else that would form, it costs 0.71 eV less.", "N₂ is taken as no richer than at 1000 K and 1 bar, and all else is at 0 K. With the Fermi level less than 0.12 eV above the valence-band top its energy is below zero, so it would form until it had pushed the Fermi level back.", "HSE06 often makes so wide a gap too narrow, by a few tenths of an eV or, in the widest, by over 2 eV, so levels may lie further from one edge or both than is given, and one just inside the true gap may be missed. The edges' error also passes into the formation energies of charged states, and of those with a shallow or localised carrier.", "The chemical potentials rest on energies at 0 K in r²SCAN, by our DFT code, of the elements, the host and any competing phases, each relaxed within its symmetry and searched for lower magnetic states in small cells. Those phases were picked from lists of known and predicted crystals by earlier calculations and learned potentials' estimates, so one may have been missed. Unmeasured cells that seem to be only the host with a little of the guest weren't counted.", "The potentials depend on a compound of which our lists have no measured structure. If it isn't really so stable, the defect would usually cost less."], "on HSE06": ["Our DFT code then relaxed the perfect cell and two of the defect's structures in HSE06, on the same lattice. The perfect cell's atoms hardly moved. The valence-band top and the gap of 3.21 eV are HSE06's by our DFT code for the crystal's own cell, whose atoms were relaxed likewise, but on a k-mesh and with its symmetry kept. That hardly changed the gap.", "At each structure's end our DFT code searched for a lower electronic state, with the net spin free. The atoms were held in that search, so it can miss a state that is lower only once they have moved. For the states that count it found none more than 0.03 eV lower.", "With r²SCAN, VASP also relaxed the states that are stable or nearly so in a larger supercell, of 140 atoms whose images lie 12.2 Å apart, and corrected them likewise. That changed their energies by −0.18 eV at +2. HSE06 wasn't run in that cell, and its energies at those charges are given the same changes. Any other charge takes the change of the nearest one that was repeated.", "As the Fermi level rises through the gap, the defect's charge goes from +2 to +1, then 0. (+2/+1) is shallow: no deeper state of its electron was found, and a hydrogen-like model with a calculated band mass of 0.19 free-electron masses binds it by roughly 0.11 eV. (+1/0) is shallow: no deeper state of its electron was found, and a hydrogen-like model with a calculated band mass of 0.19 free-electron masses binds it by roughly 0.026 eV. No negative state was found to be stable in the gap.", "Counting from the valence-band top, the study from r²SCAN's energies, in the same gap, has (+2/+1) shallow, about 0.11 eV from the conduction-band bottom by a hydrogen-like model; (+1/0) shallow, about 0.026 eV from the conduction-band bottom by a hydrogen-like model.", "At a charge of +2, it has 6 N at 2.03 to 2.40 Å and 3 Ga at 2.34 Å.", "In HSE06 some of the charge is in a band at a charge of +1, so that state is left out.", "The defect's own relaxation in HSE06 gained 0.01 eV at +2.", "These further numbers aren't settled. A state at a charge of +1 isn't counted, since some of the charge is in a band. If it is counted, then by HSE06's own states, at +2 and +1, (+2/+1) lies 0.26 eV inside the conduction band. The energy of so spread an electron depends on the cell. At its one k-point, the perfect crystal's lowest empty level lies 1.03 eV above the conduction-band bottom, and the electron gains up to 0.16 eV by exchange with itself.", "A shallow level's depth isn't the hybrid's own, since the model takes the mass and permittivity that the study in r²SCAN used. HSE06 often makes so wide a gap too narrow, by a few tenths of an eV or, in the widest, by over 2 eV, so levels may lie further from one edge or both than is given, and one just inside the true gap may be missed."], "on DD-RSH-CAM": ["Our DFT code then relaxed the perfect cell and two of the defect's structures in DD-RSH-CAM, on the same lattice. The perfect cell's atoms hardly moved. The valence-band top and the gap of 3.63 eV are DD-RSH-CAM's by our DFT code for the crystal's own cell, whose atoms were relaxed likewise, but on a k-mesh and with its symmetry kept. That hardly changed the gap. DD-RSH-CAM's share of exact exchange falls from 100% at short range to 18% at long range, which is the inverse of the crystal's electronic permittivity, and is half way between at 0.3 Å.", "At each structure's end our DFT code searched for a lower electronic state, with the net spin free. The atoms were held in that search, so it can miss a state that is lower only once they have moved. For the states that count it found none more than 0.03 eV lower.", "With r²SCAN, VASP also relaxed the states that are stable or nearly so in a larger supercell, of 140 atoms whose images lie 12.2 Å apart, and corrected them likewise. That changed their energies by −0.18 eV at +2. DD-RSH-CAM wasn't run in that cell, and its energies at those charges are given the same changes. Any other charge takes the change of the nearest one that was repeated.", "As the Fermi level rises through the gap, the defect's charge goes from +2 to +1, then 0. (+2/+1) is shallow: no deeper state of its electron was found, and a hydrogen-like model with a calculated band mass of 0.19 free-electron masses binds it by roughly 0.11 eV. (+1/0) is shallow: no deeper state of its electron was found, and a hydrogen-like model with a calculated band mass of 0.19 free-electron masses binds it by roughly 0.026 eV. No negative state was found to be stable in the gap.", "Counting from the valence-band top, the study from r²SCAN's energies, in HSE06's gap of 3.2 eV, has (+2/+1) shallow, about 0.11 eV from the conduction-band bottom by a hydrogen-like model; (+1/0) shallow, about 0.026 eV from the conduction-band bottom by a hydrogen-like model.", "At a charge of +2, it has 6 N at 2.02 to 2.39 Å and 3 Ga at 2.34 Å.", "In DD-RSH-CAM some of the charge is in a band at a charge of +1, so that state is left out.", "The defect's own relaxation in DD-RSH-CAM gained 0.01 eV at +2.", "These further numbers aren't settled. A state at a charge of +1 isn't counted, since some of the charge is in a band. If it is counted, then by DD-RSH-CAM's own states, at +2 and +1, (+2/+1) lies 0.15 eV inside the conduction band. The energy of so spread an electron depends on the cell. At its one k-point, the perfect crystal's lowest empty level lies 1.14 eV above the conduction-band bottom, and the electron gains up to 0.35 eV by exchange with itself.", "A shallow level's depth isn't the hybrid's own, since the model takes the mass and permittivity that the study in r²SCAN used."]}, "run_times": ["HSE06 single point, with a search for lower states, in our DFT code (72 atoms): 183 s on 8 vCPUs (AMD EPYC).", "HSE06 relaxation, with a search for lower states, in our DFT code (72 atoms): 93 s on 8 vCPUs (AMD EPYC).", "HSE06 band edges of the host in our DFT code (4 atoms): 6 s on 16 vCPUs (AMD EPYC).", "HSE06 relaxation of the host's own cell in our DFT code (4 atoms): 14 s on 8 vCPUs (Intel Xeon).", "HSE06 band edges of the host in our DFT code (4 atoms): 13 s on 8 vCPUs (AMD EPYC).", "HSE06 relaxation, with a search for lower states, in our DFT code, 2 runs (73 atoms): 17 to 31 s each on one H200.", "DD-RSH-CAM single point, with a search for lower states, in our DFT code (72 atoms): 326 s on 8 vCPUs (AMD EPYC).", "DD-RSH-CAM relaxation, with a search for lower states, in our DFT code (72 atoms): 157 s on 8 vCPUs (AMD EPYC).", "DD-RSH-CAM band edges of the host in our DFT code (4 atoms): 7 s on 16 vCPUs (AMD EPYC).", "DD-RSH-CAM relaxation of the host's own cell in our DFT code (4 atoms): 15 s on 8 vCPUs (AMD EPYC).", "DD-RSH-CAM band edges of the host in our DFT code (4 atoms): 21 s on 8 vCPUs (Intel Xeon).", "DD-RSH-CAM relaxation, with a search for lower states, in our DFT code, 2 runs (73 atoms): 32 to 34 s each on one H200.", "HSE06 single point of a reference in our DFT code (2 atoms): 24 s on 8 vCPUs (AMD EPYC).", "r²SCAN single point, with a search for lower states, in our DFT code, 2 runs (72 to 73 atoms): 39 to 56 s each on 8 vCPUs (AMD EPYC).", "r²SCAN single point of a reference in our DFT code (2 atoms): 3 s on 8 vCPUs (AMD EPYC)."]}